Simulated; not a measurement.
{"formula": "NpBr3·6H2O", "space_group": "P2/c", "property": "Mössbauer parameters", "of": {"nucleus": "237Np"}, "method": {"name": "r²SCAN+rVV10", "program": "dft", "known_error": "In our tests its isomer shifts missed 6 measured ones by 6 mm/s on average, of a range of 92."}, "notes": ["The parameters are for atoms at rest. They are calculated with harder PAW data than usual. Velocities are for the γ ray of 59.54 keV. The coupling is eQVzz, for the ground level's tabulated quadrupole moment Q of +3886 mb (Stone, IAEA, INDC(NDS)-0833, 2021).", "The isomer shift is against NpAl₂, from the density at the nucleus by a straight line that is fitted to the measured shifts of 6 sites. So few sites, of which only one is in a metal, make the known error itself unsure. The one of Np(VI) was missed by 16 mm/s when it was left out of the fit. We haven't compared this nucleus's calculated couplings with measured ones.", "Spin–orbit coupling is left out, which can move the gradients at and beside Np. In our tests it moved some heavy elements' by next to nothing, and Bi's in Bi₂Se₃ by over half.", "The gradients are those of the magnetic state, whose order, uneven filling of the orbitals or slight distortion can give a site a gradient or an asymmetry that the structure's symmetry forbids.", "The remaining notes are on the crystal's structure and ground state.", "A partly filled 5f shell has several states in r²SCAN, and a calculation can end in one that is up to 0.1 eV per atom above the lowest, with another gap and another ranking of the magnetic orders.", "The ground state's moments on neptunium are the spins alone, without the orbital moments that spin–orbit coupling brings. The real moments on neptunium, and their order, may be quite different, or they may vanish.", "r²SCAN puts the filled 5f levels of neptunium too high and the empty ones too low, so the real gap may be much wider than r²SCAN's, as it was by 1.5 to 2 eV in our tests of three dioxides.", "With spin–orbit coupling a gap in r²SCAN+rVV10 is usually too narrow, so it needn't be nearer the real one than the gap without.", "r²SCAN+rVV10 can choose the wrong magnetic order, or give one to a crystal that really has none."], "caution": "The crystal's structure or ground state is in some doubt; see the notes after the results.", "structure": {"cell": {"a": 8.144, "b": 6.73, "c": 12.485, "beta": 126.85}, "sites": [["Np", "2e", 0, 0.1586, 0.25], ["O", "4g", 0.0564, 0.4278, 0.1427], ["O", "4g", 0.2763, 0.067, 0.2292], ["O", "4g", 0.3247, 0.3224, 0.4334], ["H", "4g", 0.0291, 0.4525, 0.8891], ["H", "4g", 0.1942, 0.475, 0.179], ["H", "4g", 0.2617, 0.1016, 0.1476], ["H", "4g", 0.3405, 0.0638, 0.7542], ["H", "4g", 0.362, 0.3487, 0.5224], ["H", "4g", 0.4511, 0.2729, 0.4504], ["Br", "2f", 0.5, 0.6343, 0.25], ["Br", "4g", 0.2147, 0.1665, 0.9524]], "relaxed_in": "r²SCAN+rVV10", "starting_structure": "a guess, made by putting other elements into another crystal's structure, and relaxing or resizing it with learned potentials"}, "values": {"sites": {"Np": {"isomer_shift_mm_per_s": 33, "quadrupole_coupling_mm_per_s": null}}}, "ground_state": {"method": "r²SCAN+rVV10", "program": "dft", "energy_above_hull_meV_per_atom": 0, "magnetic_order": "antiferromagnetic", "kind_of_order_is_decided_in_this_method": false}, "notes_on_the_results": {"notes": ["At Np the calculation gives a quadrupole coupling eQVzz of ±47.94 mm/s, from Vzz = ±24.5 and η = 0.99, with Vzz in 10²¹ V/m².", "No quadrupole coupling is given as a value, since the f shell may be partly filled, and this calculation can't be relied on for which of its orbitals are filled.", "No hyperfine field is given, since at Np it usually comes mostly from the 5f electrons' orbital moment, which needs spin–orbit coupling.", "The remaining notes are on the crystal's structure and ground state.", "The magnetic order is undecided, since the orders that were compared may have ended in different structures or states.", "Against the structure on which the magnetic orders were first compared, the lowest one's relaxation shifts atoms by up to 0.09 Å.", "The ground state's band edges weren't searched for again with spin–orbit coupling, so its gap with that may be too wide."]}, "run_times": {"this_property": ["r²SCAN+rVV10 single point with electric field gradients, with its SCF unconverged (88 atoms, 36 k-points, spin-polarised, 800 eV cutoff): 31 min on 32 vCPUs (Intel Xeon).", "r²SCAN+rVV10 single point with electric field gradients (88 atoms, 36 k-points, spin-polarised, 800 eV cutoff): 12 min on 32 vCPUs (Intel Xeon).", "Together these used 23 vCPU-hours."]}}